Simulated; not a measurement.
{"formula": "Ti7Br16", "space_group": "P2_1/c", "property": "refractive index and optical absorption", "method": {"name": "r²SCAN+U+rVV10 by independent particles, moved to HSE06's gap, without excitons, local fields, phonons or spin–orbit coupling", "program": "dft", "known_error": "We have no test on magnets, and in our tests on 54 other crystals with direct gaps over 1.2 eV, it missed the refractive index measured below the gap by 3% on average."}, "notes": ["In a magnet one shift for all transitions is crude, and those within an ion's own shell, which colour many such crystals, are missing.", "HSE06 can hold up moments and open a false gap in a compound that is really a metal, as many with one d electron or a mixed valence are.", "The onsets share the error of HSE06's gap. In our tests on 44 magnetic insulators of 3d metals, HSE06 missed the measured gap, mostly an edge of absorption, by 0.7 eV on average, and was usually too wide.", "Coordinates of k are in the reciprocal axes of the conventional cell.", "The remaining notes are on the crystal's structure and ground state.", "In our tests on five chlorides and bromides, the gap in r²SCAN with a U was up to 1.5 eV too narrow.", "r²SCAN+U+rVV10 can choose the wrong magnetic order, or give one to a crystal that really has none.", "With a U, an order of the d orbitals can distort a crystal far more than it really does."], "caution": "Some of these results are doubtful; see the notes after them.", "structure": {"cell": {"a": 7.655, "b": 10.74, "c": 16.974, "beta": 115.61}, "sites": [["Ti", "2a", 0, 0, 0], ["Ti", "4e", 0.1357, 0.2406, 0.3723], ["Ti", "4e", 0.2498, 0.0083, 0.2596], ["Ti", "4e", 0.3767, 0.7454, 0.1255], ["Br", "4e", 0.0009, 0.2492, 0.4957], ["Br", "4e", 0.1156, 0.0041, 0.8695], ["Br", "4e", 0.121, 0.0015, 0.3749], ["Br", "4e", 0.2386, 0.7444, 0.7506], ["Br", "4e", 0.2493, 0.2486, 0.7462], ["Br", "4e", 0.364, 0.5005, 0.6302], ["Br", "4e", 0.3906, 0.5009, 0.1308], ["Br", "4e", 0.4867, 0.2387, 0.9922]], "relaxed_in": "r²SCAN+U+rVV10 (U = 1.4 eV on Ti)", "starting_structure": "a measured one from the Crystallography Open Database"}, "values": {"refractive_index_at_long_wavelengths": 2.21, "electronic_permittivity": 4.87, "refractive_index_at_589_nm": 1.88, "refractive_index_at_589_nm_by_polarisation": {"along b": 1.75, "at 11° from c": 1.77, "at 36° from a": 2.11}, "birefringence_at_long_wavelengths": 0.242, "birefringence_at_589_nm": 0.359, "abbe_number": null, "onset_of_direct_absorption_at_1_per_μm_eV": 1.21, "onset_above_band_gap_eV": 0.16, "onset_of_direct_absorption_at_10_per_μm_eV": 1.44, "direct_absorption_at_589_nm_per_μm": 3.0, "efficiency_of_an_ideal_solar_cell_0.5_μm_thick_by_direct_absorption_percent": 23.2}, "ground_state": {"method": "r²SCAN+U+rVV10", "program": "dft", "energy_above_hull_meV_per_atom": 13, "magnetic_order": "ferrimagnetic", "kind_of_order_is_decided_in_this_method": false}, "notes_on_the_results": {"notes": ["Every transition is moved up by 0.55 eV, which makes the least direct gap 1.19 eV, as in HSE06. The band gap in HSE06 is 1.05 eV, and without phonons nothing is absorbed between the two. The calculated cell is nearly 4 copies of a smaller one, whose bands it folds together, so the least direct gap here may be an indirect gap of that smaller cell.", "The transition across r²SCAN+U+rVV10's least direct gap, at the zone-boundary point k = (0.5, 0, 0) in this cell's folded zone, is forbidden or nearly so: its Kane energy 2|p|²/m is under 0.01 eV. The first transition at that point whose mean Kane energy is 1 eV or more lies 2.79 eV higher.", "Some polarisation reaches 1 per μm at 1.20 eV, and each has done so by 1.96 eV. But they don't all reach it at once until 2.48 eV.", "Up to 8 eV, the mean ε₂, smoothed by 0.1 eV, has peaks of 4.5 at 1.5 eV, 0.38 at 2.1 eV, 0.39 at 3.0 eV and 5.0 at 6.9 eV.", "Light of 589 nm lies above the direct gap, so the index there is the real part of a complex one, which we haven't tested and which can change fast with the wavelength. The mean index rises by 0.2691 from 656 to 486 nm, for an Abbe number of 3.3, which doesn't count, since the crystal absorbs at or near those wavelengths.", "Sunlight (AM1.5G) offers 45.7 mA/cm² above the band gap of 1.05 eV, of which a film 500 nm thick on a mirror, with no reflection at its front, absorbs 33.7 by direct transitions. With only the radiative loss of a perfect absorber with that gap, a film's efficiency would be 23.2%.", "The remaining notes are on the crystal's structure and ground state.", "Its volume ends 7% larger than in the measured structure from which it began, which is beyond the usual error.", "The crystal's relaxation began in space group Pnnm with 46 atoms in the primitive cell, and didn't keep that symmetry.", "The magnetic order is undecided, since the lowest states are too close to rank with confidence.", "The gap depends on the order: in r²SCAN+U+rVV10 and on the same k-points, another state, with opposed spins and no net moment, has a gap that is 0.07 eV wider."]}, "run_times": {"this_property": ["HSE06 single point with band energies (46 atoms, 4 k-points, bands at 6 k-points, spin-polarised): 2.6 min on 32 vCPUs (AMD EPYC).", "r²SCAN+U+rVV10 single point with independent-particle optics (46 atoms, 32 k-points, 493 bands, k·p interpolation between the k-points, spin-polarised): 4.6 min on 16 vCPUs (AMD EPYC).", "r²SCAN+U+rVV10 single point with independent-particle optics (46 atoms, 32 k-points, 1 k-point for the optics, 140 empty bands, spin-polarised): 10 min on 16 vCPUs (AMD EPYC).", "Together these used 5.4 vCPU-hours."]}}